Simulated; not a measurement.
{"formula": "NaVO(PO4)", "space_group": "Pnma", "property": "magnetic ground state among collinear orders", "method": {"name": "r²SCAN+U (U = 1 eV on V)", "program": "dft", "known_error": "On oxides and halides with a U in our tests, it told rightly whether a magnet has a net moment or is an antiferromagnet in 158 of 184, missed measured ordered moments by 0.3 μB on average, and gave an order to 10 of 11 that really have none. Its competing phases and elements may have used any of our builds. Put on one zero, their energies agreed within 0.13 meV per atom in nine of ten, but about one magnetic run in fifty ended in another state."}, "notes": ["The moments are spins alone, and a site's is that within a sphere whose radius is about 0.4 of its atom's shortest bond.", "A label such as O3 counts that element's sites, in the structure's order.", "A U can give moments to a compound with one d electron that really has none, as it does the metal SrVO₃, and VO₂, whose ions really pair."], "caution": "Some of these results are doubtful; see the notes after them.", "structure": {"cell": {"a": 7.404, "b": 6.387, "c": 7.692}, "sites": [["Na", "4a", 0, 0, 0], ["V", "4c", 0.1726, 0.25, 0.2871], ["P", "4c", 0.3773, 0.25, 0.8933], ["O", "4c", 0.057, 0.25, 0.5081], ["O", "4c", 0.2168, 0.25, 0.022], ["O", "4c", 0.3925, 0.25, 0.3233], ["O", "8d", 0.1343, 0.5576, 0.2726]], "relaxed_in": "r²SCAN+U (U = 1 eV on V)", "starting_structure": "a calculated one from the Materials Project"}, "values": {"magnetic_order": "antiferromagnetic", "kind_of_order_is_decided_in_this_method": true, "net_moment_μB_per_formula_unit": 0.0, "site_moments_μB": {"V": [0.73, -0.73], "O3": [0.09, -0.09]}, "list_of_orders": [{"order": "the ground state's order (spins opposed in none of the V–V pairs at 3.75 Å, all at 5.13 Å and all at 6.02 Å)", "energy_meV_per_magnetic_atom": -2.0}, {"order": "spins opposed in half of the V–V pairs at 3.75 Å, half at 5.13 Å and all at 6.02 Å", "energy_meV_per_magnetic_atom": -1.3}, {"order": "spins opposed in half of the V–V pairs at 3.75 Å, half at 5.13 Å and none at 6.02 Å", "energy_meV_per_magnetic_atom": -1.3}, {"order": "spins opposed in none of the V–V pairs at 3.75 Å, half at 5.13 Å and half at 6.02 Å", "energy_meV_per_magnetic_atom": -1.2}, {"order": "spins opposed in all of the V–V pairs at 3.75 Å, none at 5.13 Å and all at 6.02 Å", "energy_meV_per_magnetic_atom": -0.6}, {"order": "parallel spins", "energy_meV_per_magnetic_atom": 0}]}, "ground_state": {"method": "r²SCAN+U", "program": "dft", "energy_above_hull_meV_per_atom": 32}, "notes_on_the_results": {"notes": ["By their coarse meshes of k-points, the list's energies can be several meV off.", "The crystal lies 32 meV per atom above another structure of this formula, a measured one (COD 8104522) in space group P2_1/c.", "Spins are parallel out to 3.75 Å, and opposed in all of the V–V pairs at 5.13 Å and in all at 5.24 Å. The spins form alternating (001) layers, 3.8 Å apart.", "This is the lowest state found from 13 collinear starts. The list's distances and energies, per V, are from rougher runs with fewer k-points, on the structure relaxed from parallel spins. With the full k-points, and relaxed only where that promised a gain, this state lies 2.0 meV per V below parallel spins. Relaxing this order promised next to no gain, so its structure is the one to which the parallel start relaxed. The list leaves out further states, from −0.5 up.", "The electrons with a U may settle in several states, and this is the lowest that a search found in this cell."]}}